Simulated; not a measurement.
{"formula": "PtRhTe6", "space_group": "R-3", "property": "relaxed structure and formation energy", "method": {"name": "r²SCAN+rVV10", "program": "dft"}, "notes": ["A learned potential took the relaxation's first steps, and DFT finished it. No distortion of lower symmetry was looked for, except any that an order of spins or orbitals brings, so the crystal may be unstable against one.", "The values with spin–orbit coupling rest on a further run, with no atom moved. All the others leave it out.", "The hull is built from a list of measured and predicted phases of these elements, in the same method. Most of those were relaxed by a learned potential and then loosely by DFT, which in a few left the potential's cell as it was.", "In our tests the cohesive energies of 22 transition metals missed by 0.4 eV per atom on average, and a compound carries its elements' errors in proportion.", "The states at the Fermi level are averaged over about 0.1 eV.", "The formation energy is relative to fcc Pt, fcc Rh and trigonal Te.", "Our list of phases has no other structure of this formula, so none was compared."], "structure": {"cell": {"a": 6.585, "c": 16.07}, "sites": [["Pt", "3a", 0, 0, 0], ["Rh", "3b", 0, 0, 0.5], ["Te", "18f", 0.0049, 0.303, 0.2495]], "relaxed_in": "r²SCAN+rVV10", "before_relaxation": {"source": "a calculated one from the Alexandria database", "space_group": "R-3", "cell": {"a": 6.635, "c": 16.214}, "sites": [["Pt", "3a", 0, 0, 0], ["Rh", "3b", 0, 0, 0.5], ["Te", "18f", 0.0054, 0.3021, 0.2496]]}}, "values": {"formation_energy_eV_per_atom": -0.266, "energy_above_hull_meV_per_atom": 87, "cohesive_energy_eV_per_atom": 3.64, "band_gap_eV": 0.0, "states_at_fermi_level_per_eV_per_atom": 0.42, "unenhanced_sommerfeld_coefficient_mJ_per_K2_per_mol_of_atoms": 0.98, "density_g_per_cm3": 8.78, "volume_Å3_per_atom": 25.14, "magnetic_order": "none", "formation_energy_with_spin_orbit_eV_per_atom": -0.259, "band_gap_with_spin_orbit_eV": 0.0, "states_at_fermi_level_with_spin_orbit_per_eV_per_atom": 0.41, "dimensions_of_bonding": 3, "is_polar": false, "nearest_neighbours_Å": {"Rh–Te": 2.65, "Pt–Te": 2.69}, "neighbours": {"Pt": "6 Te at 2.69 Å [PtTe₆ octahedron, angles 83 to 97°]", "Rh": "6 Te at 2.65 Å [RhTe₆ octahedron, angles 83 to 97°]", "Te": "1 Rh at 2.65 Å and 1 Pt at 2.69 Å (Rh–Te–Pt 121°)"}, "lowest_mixture_of_other_formulas": [{"formula": "Pt2RhTe6", "space_group": "P-31m", "share_of_atoms": 0.562, "formation_energy_eV_per_atom": -0.46, "structure_is_by_analogy": true}, {"formula": "Rh3Te8", "space_group": "R-3", "share_of_atoms": 0.229, "formation_energy_eV_per_atom": -0.411, "structure_is_from": "the Materials Project"}, {"formula": "Te", "share_of_atoms": 0.208}], "energy_above_that_mixture_meV_per_atom": 87}, "notes_on_the_results": {"notes": ["Through its 6 Te, Pt shares corners with 6 Rh. Through its 6 Te, Rh shares corners with 6 Pt.", "No lower state came from starting with parallel spins."], "on_the_method": {"known_error": "On compounds with a large volume per atom in our tests, it missed measured formation enthalpies by 0.06 eV per atom and volumes by 1.7% on average. Its competing phases and elements may have used any of our builds. Put on one zero, their energies agreed within 0.13 meV per atom in nine of ten, but about one magnetic run in fifty ended in another state."}}, "run_times": {"relaxation_and_ground_state": ["The learned potential PET-MAD, first guess at the structure, which DFT may not use (8 atoms): 13 s on 4 vCPUs (AMD EPYC).", "r²SCAN+rVV10 single point, 4 runs (8 atoms): from 10 s (162 k-points, light settings) to 18 s (162 k-points, spin-polarised, light settings) on 4 vCPUs (AMD EPYC), summing to 53 s.", "r²SCAN+rVV10 single point (8 atoms, 432 k-points): 8 s on 16 vCPUs (AMD EPYC).", "r²SCAN+rVV10 relaxation (8 atoms, 6×6×6 k-mesh, 6 steps): 11 s on 16 vCPUs (AMD EPYC).", "r²SCAN+rVV10 single point with band energies (8 atoms, 6×6×6 k-mesh, bands at 172 k-points): 11 s on 16 vCPUs (AMD EPYC).", "r²SCAN+rVV10 single point with density of states (8 atoms, 98 k-points, 784-point k-mesh for the density of states): 10 s on 16 vCPUs (AMD EPYC).", "r²SCAN+rVV10+SOC single point with density of states (8 atoms, 98 k-points, 784-point k-mesh for the density of states): 21 s on 16 vCPUs (AMD EPYC).", "Together these used 21 vCPU-minutes."]}}